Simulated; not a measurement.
{"formula": "PbMnGe2Cl8", "space_group": "P-1", "property": "relaxed structure and formation energy", "method": {"name": "r²SCAN+U+rVV10 (U = 1.7 eV on Mn)", "program": "dft", "known_error": "On oxides and halides with a U in our tests, it missed measured formation enthalpies by 0.03 eV per atom and volumes by 2% on average. Its competing phases and elements may have used any of our builds. Put on one zero, their energies agreed within 0.13 meV per atom in nine of ten, but about one magnetic run in fifty ended in another state."}, "notes": ["A learned potential took the relaxation's first steps, and DFT finished it. No distortion of lower symmetry was looked for, except any that an order of spins or orbitals brings, so the crystal may be unstable against one.", "The values with spin–orbit coupling rest on a further run, with no atom moved and the spins started along c. All the others leave it out. In our tests on four compounds of Pb, formation energies lay 0.12 eV per atom below measured enthalpies on average without the coupling, and 0.03 below with it.", "The hull is built from a list of measured and predicted phases of these elements, in the same method. Most of those were relaxed by a learned potential and then loosely by DFT, which in a few left the potential's cell as it was.", "The energies of the metals with a U, and of O₂, F₂ and Cl₂, each have a shift that is fitted to measured formation enthalpies.", "A label such as Cl1 counts that element's sites, in the structure's order.", "Through its 6 Cl, Pb shares edges with 2 Mn, and corners with 6 Ge. Through its 6 Cl, Mn shares edges with 2 Pb, and corners with 6 Ge. Through its 4 Cl, Ge shares corners with 3 Pb and 3 Mn.", "The formation energy is relative to fcc Pb, Mn's fitted energy, diamond Ge and Cl₂'s fitted energy.", "Our list of phases has no other structure of this formula, so none was compared.", "Its gap is called direct or indirect in the zone of the magnetic cell, which is twice as large as the crystal's primitive cell and folds its bands.", "In our tests on five chlorides and bromides, the gap in r²SCAN with a U was up to 1.5 eV too narrow.", "With spin–orbit coupling a gap in r²SCAN+U+rVV10 is usually too narrow, so it needn't be nearer the real one than the gap without.", "r²SCAN+U+rVV10 can choose the wrong magnetic order, or give one to a crystal that really has none."], "values": {"formation_energy_eV_per_atom": -1.141, "energy_above_hull_meV_per_atom": 59, "band_gap_eV": 3.5, "gap_is_direct": false, "least_direct_gap_eV": 3.55, "density_g_per_cm3": 3.56, "volume_Å3_per_atom": 26.88, "magnetic_order": "antiferromagnetic", "kind_of_order_is_decided_in_this_method": true, "net_moment_μB_per_formula_unit": 0.0, "formation_energy_with_spin_orbit_eV_per_atom": -1.114, "band_gap_with_spin_orbit_eV": 2.96, "dimensions_of_bonding": 2, "is_polar": false, "nearest_neighbours_Å": {"Ge–Cl": 2.36, "Mn–Cl": 2.48, "Pb–Cl": 2.86}, "neighbours": {"Pb": "6 Cl (2 at 2.86, 2 at 2.90 and 2 at 2.91 Å) [PbCl₆ octahedron, angles 74 to 106°]", "Mn": "6 Cl (2 at 2.48 and 4 at 2.59 Å) [MnCl₆ octahedron, angles 86 to 94°]", "Ge": "4 Cl (3 at 2.36 to 2.56 and 1 at 2.90 Å) [GeCl₄, with angles of 85 to 176°; 2 more Cl at 3.22 to 3.28 Å]", "Cl1": "1 Mn at 2.48 Å, 1 Pb at 2.86 Å and 1 Ge at 2.90 Å", "Cl2": "1 Ge at 2.36 Å and 1 Mn at 2.59 Å (Ge–Cl–Mn 138°)", "Cl3": "1 Ge at 2.56 Å, 1 Mn at 2.59 Å (Ge–Cl–Mn 124°) and 1 Pb at 2.91 Å", "Cl4": "1 Ge at 2.37 Å and 1 Pb at 2.90 Å (Ge–Cl–Pb 127°)"}, "shortest_distances_of_other_pairs_Å": {"Ge–Ge": 3.92}, "lowest_mixture_of_other_formulas": [{"formula": "GeCl4", "space_group": "P2_1/c", "share_of_atoms": 0.417, "formation_energy_eV_per_atom": -1.065, "structure_is_from": "the Materials Project"}, {"formula": "MnCl2", "space_group": "R-3m", "share_of_atoms": 0.25, "formation_energy_eV_per_atom": -1.635, "structure_is_from": "the Materials Project"}, {"formula": "PbCl2", "space_group": "Pnma", "share_of_atoms": 0.25, "formation_energy_eV_per_atom": -1.389, "structure_is_from": "the Materials Project"}, {"formula": "Ge", "share_of_atoms": 0.083}], "energy_above_that_mixture_meV_per_atom": 59}, "structure": {"cell": {"a": 5.918, "b": 6.668, "c": 8.189, "alpha": 91.29, "beta": 91.77, "gamma": 92.4}, "sites": [["Pb", "1a", 0, 0, 0], ["Mn", "1b", 0, 0, 0.5], ["Ge", "2i", 0.4791, 0.5551, 0.2658], ["Cl", "2i", 0.2103, 0.1831, 0.2883], ["Cl", "2i", 0.2287, 0.682, 0.4569], ["Cl", "2i", 0.287, 0.1134, 0.7325], ["Cl", "2i", 0.2633, 0.6453, 0.0329]], "relaxed_in": "r²SCAN+U+rVV10 (U = 1.7 eV on Mn)", "before_relaxation": {"source": "a calculated one from the Alexandria database", "space_group": "P-1", "cell": {"a": 6.206, "b": 6.752, "c": 8.289, "alpha": 91.04, "beta": 90.55, "gamma": 92.86}, "sites": [["Pb", "1a", 0, 0, 0], ["Mn", "1b", 0, 0, 0.5], ["Ge", "2i", 0.4663, 0.5554, 0.266], ["Cl", "2i", 0.1945, 0.1817, 0.2882], ["Cl", "2i", 0.2448, 0.6938, 0.4662], ["Cl", "2i", 0.2616, 0.1386, 0.7275], ["Cl", "2i", 0.2755, 0.662, 0.033]]}}, "notes_on_the_results": {"notes": ["The lowest orders that were compared lie within 1 meV per magnetic atom of each other, so in this method the crystal would order only below about 10 K, if at all, unless other pairs of spins couple more strongly.", "The strongest bonds, judged by their lengths, form layers, and the shortest contact between those is Ge–Cl at 2.90 Å.", "Occupations of the d shells' natural orbitals, out of 1 for each spin, with U = 1.7 eV on Mn: Mn, majority 1.00 × 3, 0.99 × 2 and minority 0.10, 0.08, 0.03 × 2, 0.02."]}, "run_times": {"relaxation_and_ground_state": ["The learned potential PET-OMat, first guess at the structure, which DFT may not use (12 atoms): 8 s on 4 vCPUs (AMD EPYC).", "r²SCAN+U+rVV10 single point, 8 runs (spin-polarised): from 3 s to 14 s (both of those: 24 atoms, 12 k-points, light settings) on 16 vCPUs, summing to 70 s.", "r²SCAN+U+rVV10 single point, 6 runs (12 atoms, 24 k-points, spin-polarised, light settings): 15 to 18 s each on 4 vCPUs (Intel Xeon), summing to 99 s.", "r²SCAN+U+rVV10 relaxation, 3 runs (spin-polarised): from 24 s (12 atoms, 120 k-points, 2 steps) to 42 s (12 atoms, 36 k-points, 11 steps) on 16 vCPUs (Intel Xeon), summing to 1.7 min.", "r²SCAN+U+rVV10 single point with band energies, 4 runs (24 atoms, spin-polarised): from 14 s (12 k-points, bands at 13 k-points) to 89 s (60 k-points, bands at 95 k-points) on 16 vCPUs, summing to 2.6 min.", "r²SCAN+U+rVV10+SOC single point with band energies, 2 runs (24 atoms, 12 k-points): 57 s (bands at 13 k-points) and 90 s (with a search for the band edges over many further k-points) on 16 vCPUs (Intel Xeon).", "Together these used 2.2 vCPU-hours."]}}